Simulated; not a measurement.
{"formula": "KSbBrF3", "space_group": "P-1", "property": "Bader charges", "method": {"name": "r²SCAN, with Bader's analysis of the density", "program": "our DFT code", "known_error": "In our tests on over 100 crystals, our DFT code's and VASP's mean charges of an element differed by 0.01 e in the median, and by about 0.3 e at most, in perchlorates, where our DFT code's match a calculation with all the electrons."}, "notes": ["A Bader charge is not an oxidation state: in a salt it's usually smaller, and in an alloy it also counts how the atoms share the space.", "Our own script averages the atoms' charges, and gives any maximum of the density on a bond between two like atoms of a non-metal or metalloid to those atoms.", "The values leave out spin–orbit coupling.", "The remaining notes are on the crystal's structure and ground state.", "The gap of a halide in r²SCAN is typically 25 to 35% too narrow, by our tests."], "values": {"mean_charges_e": {"K": 0.9, "Sb": 2.07, "Br": -0.68, "F": -0.77}, "mean_basin_volumes_Å3": {"K": 20.2, "Sb": 18.5, "Br": 39.5, "F": 15.5}}, "structure": {"cell": {"a": 4.372, "b": 7.451, "c": 8.77, "alpha": 109.24, "beta": 100.47, "gamma": 104.58}, "sites": [["K", "2i", 0.0204, 0.1964, 0.3579], ["Sb", "2i", 0.3037, 0.6686, 0.2112], ["Br", "2i", 0.4344, 0.2688, 0.0791], ["F", "2i", 0.2144, 0.2456, 0.6896], ["F", "2i", 0.2961, 0.6219, 0.421], ["F", "2i", 0.3999, 0.9618, 0.3206]], "relaxed_in": "r²SCAN", "starting_structure": "a calculated one from the Open Quantum Materials Database"}, "ground_state": {"method": "r²SCAN", "program": "our DFT code", "energy_above_hull_meV_per_atom": 0, "magnetic_order": "none"}, "run_times": {"this_property": ["Our DFT code, r²SCAN single point with Bader charges (12 atoms, 168 k-points): 10 s on 16 vCPUs (AMD EPYC)."]}}